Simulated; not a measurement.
{"formula": "CsRb2Au3P2", "space_group": "R-3m", "property": "Bader charges", "method": {"name": "r²SCAN+rVV10, with Bader's analysis of the density", "program": "our DFT code", "known_error": "In our tests on over 100 crystals, our DFT code's and VASP's mean charges of an element differed by 0.01 e in the median, and by about 0.3 e at most, in perchlorates, where our DFT code's match a calculation with all the electrons."}, "notes": ["A Bader charge is not an oxidation state: in a salt it's usually smaller, and in an alloy it also counts how the atoms share the space.", "Our own script averages the atoms' charges, and gives any maximum of the density on a bond between two like atoms of a non-metal or metalloid to those atoms.", "The values leave out spin–orbit coupling.", "The remaining notes are on the crystal's structure and ground state.", "The gap in r²SCAN+rVV10 is typically 20 to 30% too narrow, by our tests.", "With spin–orbit coupling a gap in r²SCAN+rVV10 is usually too narrow, so it needn't be nearer the real one than the gap without."], "structure": {"cell": {"a": 6.293, "c": 20.195}, "sites": [["Cs", "3a", 0, 0, 0], ["Rb", "6c", 0, 0, 0.4122], ["Au", "9d", 0.5, 0, 0.5], ["P", "6c", 0, 0, 0.2442]], "relaxed_in": "r²SCAN+rVV10", "starting_structure": "a calculated one from the Open Quantum Materials Database"}, "values": {"mean_charges_e": {"Cs": 0.77, "Rb": 0.77, "Au": -0.37, "P": -0.61}, "mean_basin_volumes_Å3": {"Cs": 37.5, "Rb": 26.7, "Au": 27.0, "P": 29.4}}, "ground_state": {"method": "r²SCAN+rVV10", "program": "our DFT code", "energy_above_hull_meV_per_atom": 0, "magnetic_order": "none"}, "run_times": {"this_property": ["Our DFT code, r²SCAN+rVV10 single point with Bader charges (8 atoms, 196 k-points): 37 s on 4 vCPUs (Intel Xeon)."]}}